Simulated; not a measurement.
{"formula": "ScRuIrSn", "space_group": "F-43m", "property": "Mössbauer parameters", "of": {"nucleus": "193Ir"}, "method": {"name": "r²SCAN", "program": "dft", "known_error": "In our tests its isomer shifts missed 7 measured ones by 0.12 mm/s on average, of a range of 2.5, but none was in an alloy."}, "notes": ["The parameters are for atoms at rest. They are calculated with harder PAW data than usual. Velocities are for the γ ray of 73 keV.", "The isomer shift is against Ir metal, from the density at the nucleus by a straight line that is fitted to the measured shifts of 7 sites. So few sites make the known error itself unsure, and five of them are complex ions, which we calculated in salts of our own choice.", "The values leave out spin–orbit coupling."], "values": {"sites": {"Ir": {"isomer_shift_mm_per_s": -0.65, "quadrupole_splitting_mm_per_s": 0}}}, "structure": {"cell": {"a": 6.385}, "sites": [["Sc", "4a", 0, 0, 0], ["Ru", "4c", 0.25, 0.25, 0.25], ["Ir", "4d", 0.75, 0.75, 0.75], ["Sn", "4b", 0.5, 0.5, 0.5]], "relaxed_in": "r²SCAN", "starting_structure": "a calculated one from the Open Quantum Materials Database"}, "ground_state": {"method": "r²SCAN", "program": "dft", "energy_above_hull_meV_per_atom": 0, "magnetic_order": "none"}, "notes_on_the_results": {"notes": ["By Löwdin's projections, Ir's d orbitals hold 8.17 electrons. These counts move charge from anions to cations, so they compare only between sites with like neighbours, and to about 0.03 electron."]}, "run_times": {"this_property": ["r²SCAN single point with electric field gradients, 2 runs (4 atoms, 800 eV cutoff): 49 s (18×18×18 k-mesh) and 1.7 min (25×25×25 k-mesh) on 4 vCPUs (AMD EPYC).", "r²SCAN single point (4 atoms, 15×15×15 k-mesh): 13 s on 4 vCPUs (AMD EPYC).", "Together these used 11 vCPU-minutes."]}}